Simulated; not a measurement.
{"series": "a molecule that passivates one dangling bond and frees an H atom (at H116, a dangling bond on Si, backed by three Si) in a stack of HfO₂/SiO₂ on Si(001), by the molecule", "what_changes": "the molecule", "about": "These values are gathered from the members' own records, and the series may have further members that aren't given here. A pair of members is compared in the methods that have both. The methods disagree on it if two put it in opposite orders, each by more than any stated margin, and it's otherwise too close to tell if one is within that margin. Signs are counted likewise. A percentage is null where the mean size is within the margin. Agreement between methods doesn't show that they're right.", "quantities": [{"quantity": "the barrier from the start, in eV", "methods_and_checks": ["Plane-wave PAW DFT, with waves that fade out about a cutoff of 510 eV and end at 561, the one k-point (¼, ¼, ¼) and 0.01 eV of Gaussian smearing. A learned potential proposed each route, and r²SCAN and HSE06 each relaxed its ends and its elastic band, unless a member's note says otherwise. The other hybrids are single points on HSE06's path, and the other functionals on r²SCAN's. Each member has its own lowest route, so the partner atoms can differ, as well as what the series changes. A route has a start and an end. Each is this route's own local minimum, with the reactants or the products side by side, and their lowest form can lie well under it. A site alone was relaxed once from the clean stack's structure, with no search for lower forms. Against 10 measured activation energies of H₂'s reaction with dangling bonds and of the H's loss, with zero-point terms, HSE06 was 0.35 eV off on average (16% of their size). That missed our marks, but beat predicting no change between like cases. The others' mean misses were: HISS 0.36 eV (17%), r²SCAN 0.39 eV (18%). At the Si and Ge of a channel, its barriers counted from H₂ in the gas were on average 0.33 eV too low (21%), and its energies to free an H atom 0.48 eV too high (18%). Some of the measured barriers count from H₂ dissolved in the oxide, which could move that first error by 0.1 eV (6%) either way. Those are all in Si, SiGe, SiC or SiO₂, and no other material's, passivant's or step's energy was checked."], "members": [{"member": "HF", "note": "In HSE06 and r²SCAN the H that is given off ends bonded to Si16, and not as a free atom. In r²SCAN another route's start, with the reactants placed otherwise, lies 0.15 eV under this one's, so the barrier from there is that much higher.", "HSE06": 1.37, "HISS": 1.57, "LC-ωPBE": 1.64, "r²SCAN": 1.32, "r²SCAN+rVV10": 1.33, "RPBE": 1.1}, {"member": "H₂", "note": "In HSE06 and r²SCAN the H that is given off ends bonded to Si9, and not as a free atom. In HSE06 and r²SCAN the program warned that an end may lie above its minimum, which would make the barrier from it too low. In HSE06 the path passes a well of at least 0.55 eV, so it is more than one step, and only one of its tops was climbed. In HSE06 the path dips at least 0.55 eV under its end on that side of the top, so the barrier from that dip is higher. In r²SCAN the path passes a well of at least 0.39 eV, so it is more than one step, and only one of its tops was climbed. In r²SCAN the path dips at least 0.39 eV under its end on that side of the top, so the barrier from that dip is higher.", "HSE06": 1.03, "HISS": 1.08, "LC-ωPBE": 1.06, "r²SCAN": 1.0, "r²SCAN+rVV10": 0.99, "RPBE": 1.07}, {"member": "H₂O", "note": "In HSE06 and r²SCAN the H that is given off ends bonded to Si9, and not as a free atom.", "HSE06": 1.21, "HISS": 1.36, "LC-ωPBE": 1.4, "r²SCAN": 1.13, "r²SCAN+rVV10": 1.13, "RPBE": 1.08}, {"member": "NH₃", "note": "In HSE06 the step between the relaxed ends differs from its name, as Si131–N290 also forms and Si6–N290 is bonded at both ends. In HSE06 and r²SCAN the H that is given off ends bonded to Si11, and not as a free atom. In r²SCAN the step between the relaxed ends differs from its name, as Si6–N290 is bonded at both ends. In r²SCAN another route's end, with the products placed otherwise, lies 0.93 eV under this one's, so the barrier from there is that much higher. The two paths differ in whether Si131–N290 changes, so some of the functionals' spread may come from that.", "HSE06": 1.49, "HISS": 1.57, "LC-ωPBE": 1.43, "r²SCAN": 1.34, "r²SCAN+rVV10": 1.33, "RPBE": 1.37}], "agreement": {"margin": 0.05, "all methods": {"on_each_member's_sign": {"agree": 4, "disagree": 0}, "on_each_pair's_order": {"agree": 1, "disagree": 1, "too_close_to_tell": 4}}, "HISS against HSE06": {"on_each_member's_sign": {"agree": 4, "disagree": 0}, "on_each_pair's_order": {"agree": 5, "disagree": 0, "too_close_to_tell": 1}, "mean_difference": 0.12, "mean_absolute_difference_as_percent_of_the_mean_size": 9.4, "mean_absolute_difference_in_changes_between_members_as_percent_of_their_mean_size": 33.8}, "LC-ωPBE against HSE06": {"on_each_member's_sign": {"agree": 4, "disagree": 0}, "on_each_pair's_order": {"agree": 4, "disagree": 1, "too_close_to_tell": 1}, "mean_difference": 0.107, "mean_absolute_difference_as_percent_of_the_mean_size": 10.8, "mean_absolute_difference_in_changes_between_members_as_percent_of_their_mean_size": 74.7}, "r²SCAN against HSE06": {"on_each_member's_sign": {"agree": 4, "disagree": 0}, "on_each_pair's_order": {"agree": 5, "disagree": 0, "too_close_to_tell": 1}, "mean_difference": -0.0775, "mean_absolute_difference_as_percent_of_the_mean_size": 6.1, "mean_absolute_difference_in_changes_between_members_as_percent_of_their_mean_size": 25.3}, "r²SCAN+rVV10 against HSE06": {"on_each_member's_sign": {"agree": 4, "disagree": 0}, "on_each_pair's_order": {"agree": 5, "disagree": 0, "too_close_to_tell": 1}, "mean_difference": -0.08, "mean_absolute_difference_as_percent_of_the_mean_size": 6.3, "mean_absolute_difference_in_changes_between_members_as_percent_of_their_mean_size": 26.0}, "RPBE against HSE06": {"on_each_member's_sign": {"agree": 4, "disagree": 0}, "on_each_pair's_order": {"agree": 3, "disagree": 0, "too_close_to_tell": 3}, "mean_difference": -0.12, "mean_absolute_difference_as_percent_of_the_mean_size": 11.0, "mean_absolute_difference_in_changes_between_members_as_percent_of_their_mean_size": 61.0}}}, {"quantity": "the reverse barrier, in eV", "methods_and_checks": ["Plane-wave PAW DFT, with waves that fade out about a cutoff of 510 eV and end at 561, the one k-point (¼, ¼, ¼) and 0.01 eV of Gaussian smearing. A learned potential proposed each route, and r²SCAN and HSE06 each relaxed its ends and its elastic band, unless a member's note says otherwise. The other hybrids are single points on HSE06's path, and the other functionals on r²SCAN's. Each member has its own lowest route, so the partner atoms can differ, as well as what the series changes. A route has a start and an end. Each is this route's own local minimum, with the reactants or the products side by side, and their lowest form can lie well under it. A site alone was relaxed once from the clean stack's structure, with no search for lower forms. Against 10 measured activation energies of H₂'s reaction with dangling bonds and of the H's loss, with zero-point terms, HSE06 was 0.35 eV off on average (16% of their size). That missed our marks, but beat predicting no change between like cases. The others' mean misses were: HISS 0.36 eV (17%), r²SCAN 0.39 eV (18%). At the Si and Ge of a channel, its barriers counted from H₂ in the gas were on average 0.33 eV too low (21%), and its energies to free an H atom 0.48 eV too high (18%). Some of the measured barriers count from H₂ dissolved in the oxide, which could move that first error by 0.1 eV (6%) either way. Those are all in Si, SiGe, SiC or SiO₂, and no other material's, passivant's or step's energy was checked."], "members": [{"member": "HF", "note": "In HSE06 and r²SCAN the H that is given off ends bonded to Si16, and not as a free atom. In r²SCAN another route's start, with the reactants placed otherwise, lies 0.15 eV under this one's, so the barrier from there is that much higher.", "HSE06": 1.3, "HISS": 1.49, "LC-ωPBE": 1.52, "r²SCAN": 1.36, "r²SCAN+rVV10": 1.36, "RPBE": 1.09}, {"member": "H₂", "note": "In HSE06 and r²SCAN the H that is given off ends bonded to Si9, and not as a free atom. In HSE06 and r²SCAN the program warned that an end may lie above its minimum, which would make the barrier from it too low. In HSE06 the path passes a well of at least 0.55 eV, so it is more than one step, and only one of its tops was climbed. In HSE06 the path dips at least 0.55 eV under its end on that side of the top, so the barrier from that dip is higher. In r²SCAN the path passes a well of at least 0.39 eV, so it is more than one step, and only one of its tops was climbed. In r²SCAN the path dips at least 0.39 eV under its end on that side of the top, so the barrier from that dip is higher.", "HSE06": 0.69, "HISS": 0.68, "LC-ωPBE": 0.63, "r²SCAN": 0.68, "r²SCAN+rVV10": 0.66, "RPBE": 0.75}, {"member": "H₂O", "note": "In HSE06 and r²SCAN the H that is given off ends bonded to Si9, and not as a free atom.", "HSE06": 0.88, "HISS": 1.03, "LC-ωPBE": 1.07, "r²SCAN": 0.88, "r²SCAN+rVV10": 0.87, "RPBE": 0.71}, {"member": "NH₃", "note": "In HSE06 the step between the relaxed ends differs from its name, as Si131–N290 also forms and Si6–N290 is bonded at both ends. In HSE06 and r²SCAN the H that is given off ends bonded to Si11, and not as a free atom. In r²SCAN the step between the relaxed ends differs from its name, as Si6–N290 is bonded at both ends. In r²SCAN another route's end, with the products placed otherwise, lies 0.93 eV under this one's, so the barrier from there is that much higher. The two paths differ in whether Si131–N290 changes, so some of the functionals' spread may come from that.", "HSE06": 0.43, "HISS": 0.5, "LC-ωPBE": 0.6, "r²SCAN": 0.32, "r²SCAN+rVV10": 0.31, "RPBE": 0.21}], "agreement": {"margin": 0.05, "all methods": {"on_each_member's_sign": {"agree": 4, "disagree": 0}, "on_each_pair's_order": {"agree": 4, "disagree": 0, "too_close_to_tell": 2}}, "HISS against HSE06": {"on_each_member's_sign": {"agree": 4, "disagree": 0}, "on_each_pair's_order": {"agree": 6, "disagree": 0}, "mean_difference": 0.1, "mean_absolute_difference_as_percent_of_the_mean_size": 12.7, "mean_absolute_difference_in_changes_between_members_as_percent_of_their_mean_size": 24.3}, "LC-ωPBE against HSE06": {"on_each_member's_sign": {"agree": 4, "disagree": 0}, "on_each_pair's_order": {"agree": 5, "disagree": 0, "too_close_to_tell": 1}, "mean_difference": 0.13, "mean_absolute_difference_as_percent_of_the_mean_size": 19.4, "mean_absolute_difference_in_changes_between_members_as_percent_of_their_mean_size": 30.7}, "r²SCAN against HSE06": {"on_each_member's_sign": {"agree": 4, "disagree": 0}, "on_each_pair's_order": {"agree": 6, "disagree": 0}, "mean_difference": -0.015, "mean_absolute_difference_as_percent_of_the_mean_size": 5.5, "mean_absolute_difference_in_changes_between_members_as_percent_of_their_mean_size": 18.6}, "r²SCAN+rVV10 against HSE06": {"on_each_member's_sign": {"agree": 4, "disagree": 0}, "on_each_pair's_order": {"agree": 6, "disagree": 0}, "mean_difference": -0.025, "mean_absolute_difference_as_percent_of_the_mean_size": 6.7, "mean_absolute_difference_in_changes_between_members_as_percent_of_their_mean_size": 20.0}, "RPBE against HSE06": {"on_each_member's_sign": {"agree": 4, "disagree": 0}, "on_each_pair's_order": {"agree": 5, "disagree": 0, "too_close_to_tell": 1}, "mean_difference": -0.135, "mean_absolute_difference_as_percent_of_the_mean_size": 20.0, "mean_absolute_difference_in_changes_between_members_as_percent_of_their_mean_size": 31.4}}}, {"quantity": "the reaction energy, in eV", "methods_and_checks": ["Plane-wave PAW DFT, with waves that fade out about a cutoff of 510 eV and end at 561, the one k-point (¼, ¼, ¼) and 0.01 eV of Gaussian smearing. A learned potential proposed each route, and r²SCAN and HSE06 each relaxed its ends and its elastic band, unless a member's note says otherwise. The other hybrids are single points on HSE06's path, and the other functionals on r²SCAN's. Each member has its own lowest route, so the partner atoms can differ, as well as what the series changes. A route has a start and an end. Each is this route's own local minimum, with the reactants or the products side by side, and their lowest form can lie well under it. A site alone was relaxed once from the clean stack's structure, with no search for lower forms. Against 10 measured activation energies of H₂'s reaction with dangling bonds and of the H's loss, with zero-point terms, HSE06 was 0.35 eV off on average (16% of their size). That missed our marks, but beat predicting no change between like cases. The others' mean misses were: HISS 0.36 eV (17%), r²SCAN 0.39 eV (18%). At the Si and Ge of a channel, its barriers counted from H₂ in the gas were on average 0.33 eV too low (21%), and its energies to free an H atom 0.48 eV too high (18%). Some of the measured barriers count from H₂ dissolved in the oxide, which could move that first error by 0.1 eV (6%) either way. Those are all in Si, SiGe, SiC or SiO₂, and no other material's, passivant's or step's energy was checked."], "members": [{"member": "HF", "note": "In HSE06 and r²SCAN the H that is given off ends bonded to Si16, and not as a free atom. In r²SCAN another route's start, with the reactants placed otherwise, lies 0.15 eV under this one's, so the barrier from there is that much higher.", "HSE06": 0.06, "HISS": 0.08, "LC-ωPBE": 0.13, "r²SCAN": -0.04, "r²SCAN+rVV10": -0.03, "RPBE": 0.01}, {"member": "H₂", "note": "In HSE06 and r²SCAN the H that is given off ends bonded to Si9, and not as a free atom. In HSE06 and r²SCAN the program warned that an end may lie above its minimum, which would make the barrier from it too low. In HSE06 the path passes a well of at least 0.55 eV, so it is more than one step, and only one of its tops was climbed. In HSE06 the path dips at least 0.55 eV under its end on that side of the top, so the barrier from that dip is higher. In r²SCAN the path passes a well of at least 0.39 eV, so it is more than one step, and only one of its tops was climbed. In r²SCAN the path dips at least 0.39 eV under its end on that side of the top, so the barrier from that dip is higher.", "HSE06": 0.34, "HISS": 0.4, "LC-ωPBE": 0.43, "r²SCAN": 0.32, "r²SCAN+rVV10": 0.33, "RPBE": 0.32}, {"member": "H₂O", "note": "In HSE06 and r²SCAN the H that is given off ends bonded to Si9, and not as a free atom.", "HSE06": 0.33, "HISS": 0.32, "LC-ωPBE": 0.33, "r²SCAN": 0.25, "r²SCAN+rVV10": 0.26, "RPBE": 0.37}, {"member": "NH₃", "note": "In HSE06 the step between the relaxed ends differs from its name, as Si131–N290 also forms and Si6–N290 is bonded at both ends. In HSE06 and r²SCAN the H that is given off ends bonded to Si11, and not as a free atom. In r²SCAN the step between the relaxed ends differs from its name, as Si6–N290 is bonded at both ends. In r²SCAN another route's end, with the products placed otherwise, lies 0.93 eV under this one's, so the barrier from there is that much higher. The two paths differ in whether Si131–N290 changes, so some of the functionals' spread may come from that.", "HSE06": 1.06, "HISS": 1.07, "LC-ωPBE": 0.82, "r²SCAN": 1.02, "r²SCAN+rVV10": 1.02, "RPBE": 1.16}], "agreement": {"margin": 0.05, "all methods": {"on_each_member's_sign": {"agree": 3, "disagree": 0, "too_close_to_tell": 1}, "on_each_pair's_order": {"agree": 5, "disagree": 0, "too_close_to_tell": 1}}, "HISS against HSE06": {"on_each_member's_sign": {"agree": 4, "disagree": 0}, "on_each_pair's_order": {"agree": 5, "disagree": 0, "too_close_to_tell": 1}, "mean_difference": 0.02, "mean_absolute_difference_as_percent_of_the_mean_size": 5.6, "mean_absolute_difference_in_changes_between_members_as_percent_of_their_mean_size": 7.3}, "LC-ωPBE against HSE06": {"on_each_member's_sign": {"agree": 4, "disagree": 0}, "on_each_pair's_order": {"agree": 5, "disagree": 0, "too_close_to_tell": 1}, "mean_difference": -0.02, "mean_absolute_difference_as_percent_of_the_mean_size": 22.3, "mean_absolute_difference_in_changes_between_members_as_percent_of_their_mean_size": 35.2}, "r²SCAN against HSE06": {"on_each_member's_sign": {"agree": 3, "disagree": 0, "too_close_to_tell": 1}, "on_each_pair's_order": {"agree": 5, "disagree": 0, "too_close_to_tell": 1}, "mean_difference": -0.06, "mean_absolute_difference_as_percent_of_the_mean_size": 13.4, "mean_absolute_difference_in_changes_between_members_as_percent_of_their_mean_size": 9.3}, "r²SCAN+rVV10 against HSE06": {"on_each_member's_sign": {"agree": 3, "disagree": 0, "too_close_to_tell": 1}, "on_each_pair's_order": {"agree": 5, "disagree": 0, "too_close_to_tell": 1}, "mean_difference": -0.0525, "mean_absolute_difference_as_percent_of_the_mean_size": 11.7, "mean_absolute_difference_in_changes_between_members_as_percent_of_their_mean_size": 9.0}, "RPBE against HSE06": {"on_each_member's_sign": {"agree": 3, "disagree": 0, "too_close_to_tell": 1}, "on_each_pair's_order": {"agree": 5, "disagree": 0, "too_close_to_tell": 1}, "mean_difference": 0.0175, "mean_absolute_difference_as_percent_of_the_mean_size": 11.7, "mean_absolute_difference_in_changes_between_members_as_percent_of_their_mean_size": 16.9}}}, {"quantity": "the top's height over the separated reactants, with the site neutral, any molecule in the gas and any carrier at the band edge of Si, in eV", "methods_and_checks": ["Plane-wave PAW DFT, with waves that fade out about a cutoff of 510 eV and end at 561, the one k-point (¼, ¼, ¼) and 0.01 eV of Gaussian smearing. A learned potential proposed each route, and r²SCAN and HSE06 each relaxed its ends and its elastic band, unless a member's note says otherwise. The other hybrids are single points on HSE06's path, and the other functionals on r²SCAN's. Each member has its own lowest route, so the partner atoms can differ, as well as what the series changes. A route has a start and an end. Each is this route's own local minimum, with the reactants or the products side by side, and their lowest form can lie well under it. A site alone was relaxed once from the clean stack's structure, with no search for lower forms. Against 10 measured activation energies of H₂'s reaction with dangling bonds and of the H's loss, with zero-point terms, HSE06 was 0.35 eV off on average (16% of their size). That missed our marks, but beat predicting no change between like cases. The others' mean misses were: HISS 0.36 eV (17%), r²SCAN 0.39 eV (18%). At the Si and Ge of a channel, its barriers counted from H₂ in the gas were on average 0.33 eV too low (21%), and its energies to free an H atom 0.48 eV too high (18%). Some of the measured barriers count from H₂ dissolved in the oxide, which could move that first error by 0.1 eV (6%) either way. Those are all in Si, SiGe, SiC or SiO₂, and no other material's, passivant's or step's energy was checked."], "members": [{"member": "HF", "note": "In HSE06 and r²SCAN the H that is given off ends bonded to Si16, and not as a free atom. In r²SCAN another route's start, with the reactants placed otherwise, lies 0.15 eV under this one's, so the barrier from there is that much higher.", "HSE06": 1.33, "HISS": 1.48, "LC-ωPBE": 1.56, "r²SCAN": 1.1, "r²SCAN+rVV10": 0.95, "RPBE": 1.47}, {"member": "H₂", "note": "In HSE06 and r²SCAN the H that is given off ends bonded to Si9, and not as a free atom. In HSE06 and r²SCAN the program warned that an end may lie above its minimum, which would make the barrier from it too low. In HSE06 the path passes a well of at least 0.55 eV, so it is more than one step, and only one of its tops was climbed. In HSE06 the path dips at least 0.55 eV under its end on that side of the top, so the barrier from that dip is higher. In r²SCAN the path passes a well of at least 0.39 eV, so it is more than one step, and only one of its tops was climbed. In r²SCAN the path dips at least 0.39 eV under its end on that side of the top, so the barrier from that dip is higher.", "HSE06": 1.35, "HISS": 1.36, "LC-ωPBE": 1.35, "r²SCAN": 1.28, "r²SCAN+rVV10": 1.17, "RPBE": 1.67}, {"member": "H₂O", "note": "In HSE06 and r²SCAN the H that is given off ends bonded to Si9, and not as a free atom.", "HSE06": 1.35, "HISS": 1.47, "LC-ωPBE": 1.55, "r²SCAN": 1.06, "r²SCAN+rVV10": 0.84, "RPBE": 1.64}, {"member": "NH₃", "note": "In HSE06 the step between the relaxed ends differs from its name, as Si131–N290 also forms and Si6–N290 is bonded at both ends. In HSE06 and r²SCAN the H that is given off ends bonded to Si11, and not as a free atom. In r²SCAN the step between the relaxed ends differs from its name, as Si6–N290 is bonded at both ends. In r²SCAN another route's end, with the products placed otherwise, lies 0.93 eV under this one's, so the barrier from there is that much higher. The two paths differ in whether Si131–N290 changes, so some of the functionals' spread may come from that.", "HSE06": 1.52, "HISS": 1.66, "LC-ωPBE": 1.76, "r²SCAN": 1.18, "r²SCAN+rVV10": 0.89, "RPBE": 1.88}], "agreement": {"margin": 0.05, "all methods": {"on_each_member's_sign": {"agree": 4, "disagree": 0}, "on_each_pair's_order": {"agree": 0, "disagree": 5, "too_close_to_tell": 1}}, "HISS against HSE06": {"on_each_member's_sign": {"agree": 4, "disagree": 0}, "on_each_pair's_order": {"agree": 3, "disagree": 0, "too_close_to_tell": 3}, "mean_difference": 0.105, "mean_absolute_difference_as_percent_of_the_mean_size": 7.6, "mean_absolute_difference_in_changes_between_members_as_percent_of_their_mean_size": 77.2}, "LC-ωPBE against HSE06": {"on_each_member's_sign": {"agree": 4, "disagree": 0}, "on_each_pair's_order": {"agree": 3, "disagree": 0, "too_close_to_tell": 3}, "mean_difference": 0.167, "mean_absolute_difference_as_percent_of_the_mean_size": 12.1, "mean_absolute_difference_in_changes_between_members_as_percent_of_their_mean_size": 131.6}, "r²SCAN against HSE06": {"on_each_member's_sign": {"agree": 4, "disagree": 0}, "on_each_pair's_order": {"agree": 2, "disagree": 1, "too_close_to_tell": 3}, "mean_difference": -0.233, "mean_absolute_difference_as_percent_of_the_mean_size": 16.8, "mean_absolute_difference_in_changes_between_members_as_percent_of_their_mean_size": 152.6}, "r²SCAN+rVV10 against HSE06": {"on_each_member's_sign": {"agree": 4, "disagree": 0}, "on_each_pair's_order": {"agree": 0, "disagree": 2, "too_close_to_tell": 4}, "mean_difference": -0.425, "mean_absolute_difference_as_percent_of_the_mean_size": 30.6, "mean_absolute_difference_in_changes_between_members_as_percent_of_their_mean_size": 259.6}, "RPBE against HSE06": {"on_each_member's_sign": {"agree": 4, "disagree": 0}, "on_each_pair's_order": {"agree": 3, "disagree": 0, "too_close_to_tell": 3}, "mean_difference": 0.277, "mean_absolute_difference_as_percent_of_the_mean_size": 20.0, "mean_absolute_difference_in_changes_between_members_as_percent_of_their_mean_size": 121.1}}}, {"quantity": "the reaction energy between the separated reactants and products, in eV", "methods_and_checks": ["Plane-wave PAW DFT, with waves that fade out about a cutoff of 510 eV and end at 561, the one k-point (¼, ¼, ¼) and 0.01 eV of Gaussian smearing. A learned potential proposed each route, and r²SCAN and HSE06 each relaxed its ends and its elastic band, unless a member's note says otherwise. The other hybrids are single points on HSE06's path, and the other functionals on r²SCAN's. Each member has its own lowest route, so the partner atoms can differ, as well as what the series changes. A route has a start and an end. Each is this route's own local minimum, with the reactants or the products side by side, and their lowest form can lie well under it. A site alone was relaxed once from the clean stack's structure, with no search for lower forms. Against 10 measured activation energies of H₂'s reaction with dangling bonds and of the H's loss, with zero-point terms, HSE06 was 0.35 eV off on average (16% of their size). That missed our marks, but beat predicting no change between like cases. The others' mean misses were: HISS 0.36 eV (17%), r²SCAN 0.39 eV (18%). At the Si and Ge of a channel, its barriers counted from H₂ in the gas were on average 0.33 eV too low (21%), and its energies to free an H atom 0.48 eV too high (18%). Some of the measured barriers count from H₂ dissolved in the oxide, which could move that first error by 0.1 eV (6%) either way. Those are all in Si, SiGe, SiC or SiO₂, and no other material's, passivant's or step's energy was checked."], "members": [{"member": "HF", "note": "In HSE06 and r²SCAN the H that is given off ends bonded to Si16, and not as a free atom. In r²SCAN another route's start, with the reactants placed otherwise, lies 0.15 eV under this one's, so the barrier from there is that much higher.", "HSE06": 0.62, "HISS": 0.49, "LC-ωPBE": 0.44, "r²SCAN": 0.51, "r²SCAN+rVV10": 0.42, "RPBE": 0.96}, {"member": "H₂", "note": "In HSE06 and r²SCAN the H that is given off ends bonded to Si9, and not as a free atom. In HSE06 and r²SCAN the program warned that an end may lie above its minimum, which would make the barrier from it too low. In HSE06 the path passes a well of at least 0.55 eV, so it is more than one step, and only one of its tops was climbed. In HSE06 the path dips at least 0.55 eV under its end on that side of the top, so the barrier from that dip is higher. In r²SCAN the path passes a well of at least 0.39 eV, so it is more than one step, and only one of its tops was climbed. In r²SCAN the path dips at least 0.39 eV under its end on that side of the top, so the barrier from that dip is higher.", "HSE06": 1.23, "HISS": 1.15, "LC-ωPBE": 1.09, "r²SCAN": 1.35, "r²SCAN+rVV10": 1.31, "RPBE": 1.5}], "agreement": {"margin": 0.05, "all methods": {"on_each_member's_sign": {"agree": 2, "disagree": 0}, "on_each_pair's_order": {"agree": 1, "disagree": 0}}, "HISS against HSE06": {"on_each_member's_sign": {"agree": 2, "disagree": 0}, "on_each_pair's_order": {"agree": 1, "disagree": 0}, "mean_difference": -0.105, "mean_absolute_difference_as_percent_of_the_mean_size": 11.4, "mean_absolute_difference_in_changes_between_members_as_percent_of_their_mean_size": 8.2}, "LC-ωPBE against HSE06": {"on_each_member's_sign": {"agree": 2, "disagree": 0}, "on_each_pair's_order": {"agree": 1, "disagree": 0}, "mean_difference": -0.16, "mean_absolute_difference_as_percent_of_the_mean_size": 17.3, "mean_absolute_difference_in_changes_between_members_as_percent_of_their_mean_size": 6.6}, "r²SCAN against HSE06": {"on_each_member's_sign": {"agree": 2, "disagree": 0}, "on_each_pair's_order": {"agree": 1, "disagree": 0}, "mean_difference": 0.005, "mean_absolute_difference_as_percent_of_the_mean_size": 12.4, "mean_absolute_difference_in_changes_between_members_as_percent_of_their_mean_size": 37.7}, "r²SCAN+rVV10 against HSE06": {"on_each_member's_sign": {"agree": 2, "disagree": 0}, "on_each_pair's_order": {"agree": 1, "disagree": 0}, "mean_difference": -0.06, "mean_absolute_difference_as_percent_of_the_mean_size": 15.1, "mean_absolute_difference_in_changes_between_members_as_percent_of_their_mean_size": 45.9}, "RPBE against HSE06": {"on_each_member's_sign": {"agree": 2, "disagree": 0}, "on_each_pair's_order": {"agree": 1, "disagree": 0}, "mean_difference": 0.305, "mean_absolute_difference_as_percent_of_the_mean_size": 33.0, "mean_absolute_difference_in_changes_between_members_as_percent_of_their_mean_size": 11.5}}}]}